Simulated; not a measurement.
{"compound": "Ni(C11H17O2)2", "formula": "C22H34NiO4", "g_per_mol": 421.2, "ligands_with_charges_guessed_from_their_bond_lengths": {"C11H17O2": "C=CCCCCC(C(C)=O)=C(C)[O-], bound by 2 O"}, "crystal": "The start is a measured structure (at 293 K, A. Döhring et al., 1997, doi:10.1021/ic960441c; COD 4323276). As it's used here, it's in P2/c and is made of molecules, with 2 C22H34NiO4 in a primitive cell.", "method": "Plane-wave PAW DFT in VASP 6.6.1, at 520 eV, without spin–orbit coupling. rev-vdW-DF2 relaxed the crystal, with its cell and in its starting symmetry unless a mode at Γ proved clearly unstable, and the free molecule. r²SCAN-D4, r²SCAN+rVV10 and, in all but the dearest crystals, PBE0-D4 are single points on those structures. The compound is taken to stay this crystal and to evaporate whole: melting, other crystal forms, the loss of a ligand and decomposition weren't calculated, so a value doesn't show that it can be sublimed. Each molecule is in a cube that keeps it over 9 Å from its images, with a dipole correction. The crystal's k-mesh is 3×2×1 for its energies, in a primitive cell of 4.8×13.6×16.4 Å, and repeats over at least 10.5 Å for its relaxation. PBE0's exact exchange is cut off at 7 Å in both phases. No larger or smaller molecule was tried in the vapour. Its vibrations weren't calculated, so it has no vapour pressure, and the crystal's stability is untested.", "known_errors": ["In a check against measurements, rev-vdW-DF2 met our marks for enthalpies and temperatures, but missed our mark for changes between like compounds. They're mostly halides, carbonyls, cyclopentadienyls and β-diketonates, with no amide or alkoxide. Some vibrations, single points and gases' shapes were redone after its first scores.", "On 69 measured crystals the enthalpy's mean error was 13% in rev-vdW-DF2, 13% in r²SCAN-D4, 19% in r²SCAN+rVV10 and 11% in PBE0-D4, with biases of +8%, +3%, +17% and +3%. Part of that is the measurements', as two of one compound differ by 13% on average, in the 39 that have several. In rev-vdW-DF2 the change between 92 like pairs was off by 14 kJ/mol (81% of its mean size), with the right sign in 40 of the 53 changes of 10 kJ/mol or more.", "On 29, the kelvins at which a measured pressure is reached were off by 8%, 12%, 8% and 12%, in that order of methods, and the pressures by a mean 1.0, 1.6, 1.0 and 1.7 powers of ten. For the 16 metal-organics, hypothetical packings included, log10 of the calculated pressure over the measured one averaged +1.2, +1.9, +0.1 and +2.4, and 9 M(acac)3's entropies of sublimation were 12 to 20% too high, which r²SCAN+rVV10's high enthalpies offset.", "Hypothetical packings were off by 24% in 25 enthalpies and 15% in 6 temperatures, in rev-vdW-DF2. The worst temperature, ZrBr4's, was off by -44%.", "A second DFT program, our DFT code, repeated 44 early crystals' static energies on the same structures. It differed by a mean 1.5% in r²SCAN+rVV10, but was always lower in rev-vdW-DF2: by 4 to 7% for compounds with carbon, and by up to 18% for halides.", "In small crystals, 680 eV (six tested) or finer grids (five) moved the static energies by 0.6% at most. Another 3 Å on the least vacuum and the mesh's least repeat (eleven) moved them by up to 0.3%, or 2% in SbI3. A larger cell for the vibrations moved six crystals' entropies by up to 1.6%, and their lowest optical modes by up to 7%, but in 39 whose first cell had forces of over 0.04 eV/Å it moved the entropy by up to 6%, and in 17 of those a low mode by 10 to 58%. ", "For a random 30 early molecules of over 35 atoms, a longer search of the gas's shapes, from another seed, gained at most 0.6 kJ/mol (0.3% of the static energy). "], "spin": {"net_unpaired_electrons": "0", "about": "The lowest that was found in r²SCAN, for the molecule in its starting shape. It's held in both phases, with the crystal's molecules parallel.", "others_in_kJ_per_mol_above_it": {"2": 83}}, "sublimation": [{"change": "Ni(C11H17O2)2, crystal → Ni(C11H17O2)2, gas", "static_energy_kJ_per_mol": {"rev-vdW-DF2": 195.1, "r²SCAN-D4": 184.5, "r²SCAN+rVV10": 206.2, "PBE0-D4": 177.4, "range": "28.8 kJ/mol, 15% of their mean size"}, "enthalpy_at_298_K_kJ_per_mol_guessed_as_2RT_less": {"rev-vdW-DF2": 190.1, "r²SCAN-D4": 179.6, "r²SCAN+rVV10": 201.3, "PBE0-D4": 172.5, "range": "28.8 kJ/mol, 15% of their mean size"}}], "parts_of_the_first_static_energy_kJ_per_mol": {"parting_the_rigid_molecules_in_rev-vdW-DF2": 201.9, "their_relaxing_in_the_gas_in_rev-vdW-DF2": -6.9, "the_D4_term_of_r²SCAN-D4": 106.6, "the_D4_term_of_PBE0-D4": 180.0}, "in_rev-vdW-DF2": {"mean_bonds_Å": {"measured": {"Ni–O": 1.833}, "relaxed_crystal": {"Ni–O": 1.835}, "gas": {"Ni–O": 1.83}}, "crystal": {"density_g_per_cm3": 1.31, "short_contacts_between_molecules_Å": {"H···H": 2.2, "C···H": 2.86, "O···C": 3.25, "Ni···C": 3.25}, "space_group": "P2/c", "hall_symbol": "-P 2yc", "cell_Å_and_degrees": [13.584, 4.796, 21.279, 90.0, 129.643, 90.0], "fractional_sites": "Ni 0.5000 0.5000 0.0000; O 0.3487 0.6943 0.9351; O 0.5613 0.6844 0.0942; C 0.1023 0.5486 0.2118; C 0.3133 0.8936 0.9578; C 0.5055 0.8847 0.1015; C 0.0634 0.4948 0.1373; C 0.3845 0.9971 0.0380; C 0.1859 0.0194 0.8891; C 0.5847 0.0006 0.1868; C 0.1114 0.2599 0.1169; C 0.3303 0.2287 0.0564; C 0.2018 0.3603 0.1015; C 0.2497 0.1240 0.0790; H 0.1733 0.4188 0.2647; H 0.0663 0.7283 0.2232; H 0.9941 0.6357 0.0868; H 0.1208 0.0220 0.9033; H 0.1997 0.2367 0.8790; H 0.1416 0.8981 0.8331; H 0.6680 0.8652 0.2283; H 0.5293 0.0175 0.2082; H 0.6180 0.2121 0.1878; H 0.0296 0.1518 0.0611; H 0.1602 0.1038 0.1663; H 0.2716 0.3703 0.0036; H 0.4086 0.3601 0.1064; H 0.2844 0.4685 0.1568; H 0.1527 0.5188 0.0524; H 0.1673 0.0035 0.0274; H 0.3059 0.9745 0.1303"}, "gas": {"Ni(C11H17O2)2": {"search": "The learned potential OrbMol-v2 relaxed 104 shaken starts, with any groups turned, and no other isomer tried. DFT relaxed the shape that it has in the crystal's start, and the potential's lowest. The second ended lower, by 3.2 kJ/mol.", "ligand_atoms_at_bonding_distance": "Ni has 4 O", "dipole_D": 0.18, "structure_Å": "Ni 0.297 0.209 -0.097; O 1.374 -1.266 0.021; O 0.530 0.701 1.650; O 0.073 -0.277 -1.847; O -0.779 1.684 -0.215; C 4.311 -5.526 3.250; C -5.111 4.964 -2.988; C 2.024 -1.676 1.056; C 1.257 0.108 2.535; C -0.629 0.334 -2.741; C -1.401 2.114 -1.260; C 3.738 -5.228 4.418; C -5.469 4.011 -3.852; C 2.020 -1.057 2.323; C -1.376 1.510 -2.534; C 2.848 -2.914 0.794; C 1.249 0.803 3.877; C -0.569 -0.325 -4.099; C -2.176 3.387 -1.015; C 4.011 -3.997 5.230; C -4.652 3.546 -5.020; C 2.807 -1.664 3.467; C -2.181 2.105 -3.672; C 2.736 -3.190 5.539; C -4.386 2.029 -4.998; C 1.997 -2.673 4.300; C -3.609 1.539 -3.773; H 5.052 -4.862 2.795; H 4.073 -6.444 2.709; H -5.755 5.261 -2.159; H -4.157 5.491 -3.087; H 2.998 -5.922 4.839; H -6.434 3.505 -3.714; H 3.923 -2.663 0.794; H 2.696 -3.684 1.565; H 2.584 -3.318 -0.190; H 0.488 1.592 3.865; H 2.231 1.262 4.077; H 1.040 0.103 4.699; H -0.061 -1.291 -4.005; H -1.572 -0.477 -4.525; H -0.004 0.304 -4.807; H -2.195 3.592 0.062; H -3.205 3.325 -1.398; H -1.689 4.234 -1.525; H 4.754 -3.368 4.712; H 4.469 -4.294 6.192; H -5.191 3.786 -5.955; H -3.703 4.108 -5.056; H 3.178 -0.868 4.135; H 3.711 -2.156 3.074; H -2.228 3.199 -3.559; H -1.663 1.933 -4.631; H 3.004 -2.337 6.188; H 2.050 -3.825 6.129; H -5.355 1.500 -5.047; H -3.836 1.752 -5.916; H 1.052 -2.197 4.617; H 1.705 -3.522 3.658; H -4.165 1.792 -2.852; H -3.555 0.436 -3.797"}}}, "run_times": ["r²SCAN single point on a molecule, to choose its spin, in VASP, 2 runs (61 atoms): 138 to 418 s each on 16 vCPUs (AMD EPYC, Intel Xeon).", "rev-vdW-DF2 relaxation of a crystal and its cell in VASP (122 atoms): 1,083 s on 16 vCPUs (Intel Xeon).", "single points on a crystal, up to r²SCAN+rVV10, in VASP (122 atoms): 1,014 s on 16 vCPUs (AMD EPYC).", "single points on a crystal, up to PBE0, in VASP (122 atoms): 21,484 s on 16 vCPUs (AMD EPYC).", "rev-vdW-DF2 single point on a molecule in its crystal's shape, in VASP (61 atoms): 1,190 s on 16 vCPUs (AMD EPYC).", "a search of a molecule's shapes, with the learned potential OrbMol-v2 (61 atoms): 608 s on 8 vCPUs (AMD EPYC).", "rev-vdW-DF2 relaxation of a molecule in VASP, 2 runs (61 atoms): 2,108 to 2,679 s each on 16 vCPUs (AMD EPYC, Intel Xeon).", "single points on a molecule, up to r²SCAN+rVV10, in VASP (61 atoms): 2,059 s on 16 vCPUs (AMD EPYC).", "single points on a molecule, up to PBE0, in VASP (61 atoms): 1,702 s on 16 vCPUs (Intel Xeon)."]}